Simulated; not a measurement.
{"formula": "OsSbSe", "space_group": "P2_1/c", "property": "point defect", "of": {"defect": "Se vacancy"}, "method": {"name": "r²SCAN supercell at one k-point, searched from several starting structures in PBEsol, corrected for its size, and set against HSE06's band edges", "program": "VASP 6.6.1, with our DFT code for the band edges and the permittivity, and pydefect 0.10.1 for the correction", "known_error": "Seven anion vacancies' levels were 0.6 eV from measured ones on average; formation energies were 0.5 eV off for Schottky and Frenkel pairs, nearly all in halides, and a like calculation of neutral oxygen vacancies was 0.8 eV off."}, "notes": ["Charges from +2 to −4 were calculated, in a supercell of 48 atoms whose images lie 9.5 Å apart. There, at one mean-value k-point, away from Γ, VASP relaxed 17 defect structures with PBEsol, and then, with r²SCAN, the best at each charge that the defect held. A relaxation stops, often at its first step in the second functional, once it is predicted to gain under 4 meV more in the first or 8 meV in the second, and that gain is counted. One that runs out of steps may have up to 50 meV left. The size correction (after Kumagai and Oba) uses a static permittivity of 24 to 26 by axis.", "The remaining notes are on the crystal's structure and ground state.", "The gap in r²SCAN is typically 20 to 30% too narrow, by our tests.", "With spin–orbit coupling a gap in r²SCAN is usually too narrow, so it needn't be nearer the real one than the gap without."], "caution": "Some of these results are doubtful; see the notes after them.", "values": {"host_band_gap_eV": 1.79, "stable_charges": [0, -1, -2], "further_charges_may_be_stable": true, "transition_levels": [{"charges": "0/-1", "above_valence_band_eV": null, "below_conduction_band_eV": null}, {"charges": "-1/-2", "above_valence_band_eV": 0.97, "below_conduction_band_eV": 0.82}], "formation_energy_with_fermi_level_at_valence_band_top_eV": {"0": null, "-1": 4.57, "-2": 5.54, "-3": 7.36, "-4": 9.31}, "formation_energy_with_fermi_level_in_mid_gap_eV": 3.67, "growth_for_these_energies": {"favours_the_defect": "most", "chemical_potentials_from_elements_at_0_K_eV": {"Se": -0.63}, "in_equilibrium_with": ["elemental Os", "solid OsSb₂ from the Materials Project"]}, "opposite_growth": {"chemical_potentials_from_elements_at_0_K_eV": {"Se": -0.32}, "in_equilibrium_with": ["solid Sb₂Se₃ from the Materials Project", "solid OsSe₂ from the Materials Project"], "adds_to_formation_energy_eV": 0.31}, "unpaired_electrons": {"0": null, "-1": 1, "-2": 0}, "capture_of_a_carrier": {"charge_before": -2, "captures": "hole", "zero_phonon_line_eV": 0.97, "relaxation_energy_eV": 0.12, "mean_phonon_energy_meV": 20, "huang_rhys_factor": 5.9, "classical_barrier_to_nonradiative_capture_eV": 1.58, "emission_peak_if_radiative_eV": 0.85, "emission_width_at_300_K_eV": 0.19}}, "structure": {"cell": {"a": 6.414, "b": 6.338, "c": 6.454, "beta": 112.8}, "sites": [["Os", "4e", 0.2131, 0.0053, 0.2001], ["Sb", "4e", 0.3553, 0.635, 0.121], ["Se", "4e", 0.1502, 0.1331, 0.8175]], "relaxed_in": "r²SCAN", "starting_structure": "a calculated one from the Materials Project"}, "ground_state": {"method": "r²SCAN", "program": "our DFT code", "energy_above_hull_meV_per_atom": 0, "magnetic_order": "none"}, "notes_on_the_results": {"notes": ["Aligned by the mean electrostatic potential, HSE06's valence-band top lies 0.37 eV below r²SCAN's, and its conduction-band bottom 0.18 eV above r²SCAN's, whose gap is 1.24 eV with the supercell's settings. These values leave out spin–orbit coupling, which narrows the ground state's gap by 0.12 eV. Unless it is said below, a deep level stays put while those edges move, so its depth changes by that edge's shift.", "It isn't clear whether one of its orbitals shifts with a band edge from r²SCAN to HSE06, which leaves its donor level (between 1.15 and 1.52 eV below the conduction-band bottom) and its acceptor level (between 0.31 and 0.68 eV above the valence-band top) unsettled.", "At a charge of 0, with two unpaired electrons and 55% of the atoms' spin on two Os, its 3 nearest Os (at first 2.45 to 2.50 Å away) move about 0.1 Å outwards, and its nearest Sb (at first 2.74 Å away) moves by under 0.05 Å on average. At a charge of −1, with one unpaired electron and 78% of the atoms' spin on two Os, its 3 nearest Os (at first 2.45 to 2.50 Å away) move about 0.1 Å outwards, and its nearest Sb (at first 2.74 Å away) moves about 0.35 Å inwards. At a charge of +2, its 3 nearest Os (at first 2.45 to 2.50 Å away) move by up to 0.1 Å outwards and 0.2 Å inwards, and its nearest Sb (at first 2.74 Å away) moves by under 0.05 Å on average. At a charge of −2, its 3 nearest Os (at first 2.45 to 2.50 Å away) move about 0.15 Å outwards, and its nearest Sb (at first 2.74 Å away) moves about 0.4 Å inwards.", "At a charge of −2 the defect can capture a hole from the valence-band top, which frees 0.97 eV. The atoms then move, by 2.0 amu^½ Å in mass-weighted distance, and give 0.12 eV to phonons, so the emission peaks at 0.85 eV. Of that relaxation, 0.02 eV is the correction for the cell's size, mostly for the ions' polarisation beyond it. The motion and its forces are only those within the cell. By the forces that set off that motion, the phonons' mean energy is 20 meV, and so the Huang–Rhys factor is 5.9. That makes the band 0.11 eV wide at half its height in the cold, and 0.19 eV at 300 K. The two states' parabolas cross 1.6 eV up, which is the classical barrier to capture without light. Any error in HSE06's gap passes into these energies. Stiff modes rule the phonons' mean energy, so the Huang–Rhys factor is a lower bound. In our tests in GaN, this method's emission peaks were 0.15 to 0.9 eV too low.", "The spin isn't settled, since with no unpaired electrons the charge of 0 lies only about 0.09 eV higher than with two. This method has missed carriers that trap themselves on low-spin Co in its oxides, so it may miss one on Os here, and a level near a band edge may in truth be deeper.", "The charge +1 misses being stable by 0.41 eV. But its hole is taken to move with the valence-band top from r²SCAN to HSE06, which adds 0.75 eV, while those at +2 aren't, in much the same structure. So it may be stable, and its energy and levels aren't settled. Whether a charge more positive than 0 is stable isn't known, since that turns on an energy that this method can't give.", "These numbers aren't settled, and are only for information. With the Fermi level at the valence-band top, the formation energy came out at 3.27 eV at a charge of +2, 3.99 eV at +1 and 3.88 eV at 0. Counted from the valence-band top, the runs put the level (+2/0) at 0.31 eV and the level (0/−1) at 0.68 eV.", "At a charge of −3 and −4, where it isn't stable, the last carriers may be the band's own, which only so small a cell holds near the defect. The size correction reaches 1.7 eV, so the energy at a charge of −4 is less sure. Each charge's spin was chosen at a k-point that splits degenerate levels, and in PBEsol unless another came close there, so a higher one may be the true one."]}, "run_times": {"this_property": ["Our DFT code, r²SCAN single point (12 atoms, 40 k-points): 10 s on 4 vCPUs (Intel Xeon).", "Our DFT code, HSE06 single point with band energies (12 atoms, 72 k-points, bands at 7 k-points): 4.8 min on 16 vCPUs (Intel Xeon).", "Our DFT code, r²SCAN single point with band energies (12 atoms, 80 k-points, bands at 4 k-points): 17 s on 4 vCPUs (Intel Xeon).", "Our DFT code, r²SCAN DFPT Γ-point phonons, permittivity and Born charges with their ground state (12 atoms, 96 k-points, further k-points of its own for the field's response): 1.8 min on 16 vCPUs (Intel Xeon).", "pydefect, finite-size charge corrections, 23 runs: 2 to 3 s each on 4 vCPUs, summing to 49 s.", "Its runs, timed or not, include those on the perfect crystal, and any on an element, but not those behind its hull of competing phases."]}}